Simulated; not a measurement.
{"material": "amorphous SiO₂/largely crystalline HfO₂ with an oxide layer of 50% Nb and 50% Sn", "family": "dipole layers between amorphous silica and largely crystalline hafnia", "design": {"dopant": "Sn", "codopant": "Nb", "share": 50}, "added_cations_1e14_per_cm2": {"Nb": 3.63, "Sn": 3.63}, "method": "Learned potentials made this structure. NEP89 quenched the two films, and PET-MAD relaxed them, and then, with every mass set to 25 u, melted the middle of the stack at 5000 K, held it at 3200 K for 4.5 ps, cooled it to 1400 K in 9 ps and then to 100 K, and relaxed it. r²SCAN at 500 eV (PAW, Γ point, dipole correction) then relaxed it for up to 12 steps, towards 0.12 eV/Å. Atoms tagged 0 stayed where the potentials put them, and those tagged 2 moved as one body. The undoped stacks' and crystalline oxides' values were calculated beforehand in the DFT code, with the same PAW files. A threshold shift is the vacuum step of a blank, which is the same stack with a layer of HfO₂, less this stack's.", "check_against_measurements": "This method missed its check: for six elements, differences between mean shifts were 0.32 V off, where 0.25 was allowed and predicting no change gives 0.44. That supports a large change's direction, and not its size. The other quantities are unchecked. No measured shift was compared for Nb. No measured shift was compared for Sn.", "limits": "There is no silicon channel, gate metal or fixed charge, and the layer was put at the interface by hand. The potentials have no explicit long-range electrostatics. PET-MAD's energies favour large dipoles more than r²SCAN's do, so it probably exaggerates differences between layers. The slab's free faces can set its gap. The melt's height is fixed by an assumed volume for each oxide, which the added thickness mostly repeats.", "note": "This is one small glass. Its step scatters from glass to glass by 0.6 to 1.2 V, depending on the layer, so only the mean of many is a prediction. A state's shares are as the DFT code divides it among the atoms, and another division would give other shares.", "zero_of_the_shifts": "The blank only adds HfO₂ to HfO₂, which should shift nothing, yet its vacuum step lies 0.26 ± 0.05 V from that of the stack with no layer, for an unknown cause. So the zero of these shifts is unsure by about that much, and those from the blank were mostly more negative than the measured ones. This layer's mean shift is negative from the blank and positive from the stack with no layer, so the calculation doesn't show which way it moves a threshold.", "threshold_shift_of_all_cells_V": {"mean": -0.095, "standard_error": 0.073, "cells": 119, "mean_from_the_stack_with_no_layer": 0.182}, "r2SCAN": {"vacuum_step_hafnia_less_silica_eV": -2.248, "slab_gap_eV": 2.247, "highest_filled_state_shares": {"O": 0.96, "Si": 0.04, "Hf": 0.0, "Nb": 0.0, "Sn": 0.0}, "lowest_empty_state_shares": {"O": 0.48, "Si": 0.01, "Hf": 0.03, "Nb": 0.11, "Sn": 0.37}, "threshold_shift_V": 0.729, "largest_force_left_eV_per_angstrom": 0.37, "dopants": {"Nb": {"effective_coordination_number": 4.43, "oxygen_bond_angstrom": 1.905, "share_of_its_oxygens_on_Si": 0.35, "share_of_its_oxygens_on_Hf": 0.35}, "Sn": {"effective_coordination_number": 4.59, "oxygen_bond_angstrom": 2.068, "share_of_its_oxygens_on_Si": 0.33, "share_of_its_oxygens_on_Hf": 0.39}}, "Si_O_Si_bridges": 39, "oxygens_on_one_Si": 18, "O_O_bonds": 1}, "structure_from_the_learned_potentials": {"cell_angstrom": [10.5, 10.5, 30.0], "elements": "O Si O Si O O O Si O O Si Si O O Si Si O Si O Si O O O O O O Si O O Si Si O Si O O O O O O O O O Si O Si Si Si Si O O O O O O O O Si Si O O O O Si Si O O Si O O O O Si O O Hf O Hf O O O O O O O Hf Hf O Hf O O O O O O O O O O O Hf O Hf O O O Hf Hf O Hf O Hf O O O O Hf O O O O O Hf Hf Hf O Hf O Hf O O O O O Hf Hf O Hf Hf Hf O Hf O Hf O O O O O O O Nb O O O Nb O O Sn Sn Nb O O Nb O Sn O O O Sn O", "tags": "10011010111001110001011000111001110010000001100101111000100010110011111012112111111111122212211122222221211122212221212122211111222121122221112211111111111111111111111111", "positions_angstrom": [[6.042, 0.291, 12.399], [8.084, 5.656, 6.822], [2.458, 1.23, 8.018], [0.506, 1.25, 12.245], [4.188, 6.117, 10.147], [4.621, 7.228, 5.727], [2.291, 2.975, 10.101], [8.967, 0.831, 7.407], [3.517, 6.924, 12.718], [5.938, 8.601, 11.011], [2.916, 2.87, 11.576], [7.81, 8.662, 7.024], [7.625, 8.585, 8.657], [8.362, 6.911, 10.823], [4.137, 5.816, 11.759], [6.735, 9.315, 9.791], [8.011, 5.58, 8.451], [2.859, 3.557, 5.989], [8.404, 7.239, 6.495], [8.647, 7.384, 12.397], [5.014, 1.647, 7.465], [10.497, 0.608, 13.588], [9.265, 5.926, 16.954], [6.356, 9.006, 6.392], [0.539, 3.223, 8.187], [4.599, 8.04, 8.191], [5.662, 1.72, 11.689], [9.089, 4.435, 10.391], [6.623, 4.44, 15.09], [5.016, 5.669, 6.141], [3.93, 6.607, 8.617], [7.935, 10.32, 10.446], [1.237, 7.376, 9.465], [3.264, 4.377, 12.083], [9.648, 1.973, 6.458], [4.716, 5.544, 7.719], [0.969, 0.252, 11.034], [10.43, 6.488, 9.175], [6.643, 5.344, 6.057], [5.637, 10.237, 8.98], [2.336, 6.854, 8.375], [2.965, 3.714, 7.601], [6.07, 1.26, 8.612], [6.09, 2.923, 12.624], [5.189, 7.876, 15.224], [10.417, 3.417, 6.668], [4.815, 8.59, 6.661], [9.048, 10.081, 17.645], [9.85, 0.458, 8.701], [9.146, 9.527, 10.694], [7.744, 8.682, 12.833], [1.765, 2.331, 12.646], [1.772, 7.149, 10.93], [3.967, 4.629, 5.394], [7.546, 1.38, 7.965], [0.984, 8.976, 9.266], [6.238, 9.173, 12.549], [3.644, 0.997, 6.876], [3.87, 9.921, 6.446], [9.304, 4.615, 6.437], [4.032, 1.742, 11.595], [1.226, 3.705, 5.686], [8.988, 5.91, 9.721], [9.558, 3.7, 11.734], [8.76, 9.914, 6.619], [3.258, 1.998, 5.63], [10.499, 10.096, 9.888], [0.037, 3.838, 15.109], [6.091, 1.964, 10.09], [6.332, 8.09, 18.677], [9.955, 2.167, 11.419], [2.073, 2.758, 8.553], [6.601, 2.593, 18.817], [3.311, 9.12, 22.784], [7.498, 6.911, 17.336], [8.546, 7.138, 20.763], [1.559, 8.005, 23.069], [1.56, 7.864, 20.929], [10.209, 10.37, 18.817], [8.111, 6.154, 13.297], [4.658, 8.87, 16.367], [1.446, 3.192, 17.588], [2.039, 0.96, 15.821], [2.04, 9.131, 14.011], [3.309, 1.128, 20.466], [3.363, 6.667, 20.413], [5.11, 0.114, 20.04], [10.31, 0.092, 24.172], [8.558, 4.19, 24.598], [5.057, 4.189, 24.606], [1.528, 0.018, 20.663], [8.561, 1.384, 24.547], [1.562, 9.444, 24.596], [5.003, 7.869, 21.02], [0.368, 4.508, 12.257], [1.784, 5.398, 20.848], [10.309, 9.12, 22.783], [8.558, 9.442, 24.598], [5.059, 6.632, 24.548], [3.311, 5.34, 24.174], [10.306, 1.342, 22.588], [3.311, 0.089, 24.175], [1.556, 6.634, 24.541], [10.34, 4.69, 19.333], [1.555, 1.385, 24.545], [9.973, 0.85, 20.64], [10.451, 6.38, 20.441], [3.44, 2.653, 19.16], [6.81, 0.09, 24.174], [3.312, 3.87, 22.783], [8.558, 2.754, 23.072], [8.64, 2.384, 20.875], [6.805, 3.871, 22.785], [3.311, 1.343, 22.592], [5.06, 9.441, 24.602], [1.719, 3.94, 19.471], [6.804, 6.594, 22.592], [1.665, 6.004, 16.761], [6.807, 9.121, 22.782], [1.533, 2.536, 20.902], [10.309, 6.592, 22.588], [8.558, 8.005, 23.072], [6.808, 5.339, 24.176], [1.525, 9.154, 19.108], [5.156, 2.555, 20.964], [4.797, 9.508, 18.218], [8.34, 10.346, 20.816], [3.094, 1.838, 17.113], [1.562, 4.192, 24.598], [3.31, 6.593, 22.591], [5.063, 1.384, 24.55], [6.704, 5.52, 18.677], [8.561, 6.631, 24.542], [5.158, 3.948, 19.193], [6.573, 6.795, 20.349], [10.31, 3.868, 22.783], [5.059, 8.003, 23.073], [1.561, 2.754, 23.071], [10.31, 5.34, 24.171], [8.857, 8.45, 17.499], [6.867, 1.229, 20.368], [3.326, 5.278, 18.737], [5.058, 2.753, 23.075], [6.808, 1.345, 22.59], [8.533, 3.591, 12.946], [4.271, 6.484, 15.519], [9.605, 0.211, 16.273], [3.359, 8.192, 18.974], [2.872, 3.919, 15.164], [6.657, 7.358, 15.684], [0.21, 7.293, 16.742], [2.901, 0.22, 18.51], [0.351, 7.444, 18.821], [5.628, 5.547, 12.292], [3.353, 5.164, 16.453], [7.656, 0.304, 18.143], [10.277, 8.112, 15.209], [0.726, 10.087, 15.168], [1.639, 7.631, 12.845], [1.28, 4.293, 13.914], [5.315, 8.603, 13.775], [4.502, 3.728, 17.145], [6.94, 4.582, 13.365], [10.186, 7.751, 12.538], [9.815, 3.694, 17.107], [1.234, 8.959, 17.052], [5.059, 5.376, 20.64], [1.411, 6.063, 14.154], [6.796, 1.843, 16.784], [4.947, 0.906, 17.187]]}, "structure_after_r2SCAN": {"cell_angstrom": [10.5, 10.5, 30.0], "elements": "O Si O Si O O O Si O O Si Si O O Si Si O Si O Si O O O O O O Si O O Si Si O Si O O O O O O O O O Si O Si Si Si Si O O O O O O O O Si Si O O O O Si Si O O Si O O O O Si O O Hf O Hf O O O O O O O Hf Hf O Hf O O O O O O O O O O O Hf O Hf O O O Hf Hf O Hf O Hf O O O O Hf O O O O O Hf Hf Hf O Hf O Hf O O O O O Hf Hf O Hf Hf Hf O Hf O Hf O O O O O O O Nb O O O Nb O O Sn Sn Nb O O Nb O Sn O O O Sn O", "tags": "10011010111001110001011000111001110010000001100101111000100010110011111012112111111111122212211122222221211122212221212122211111222121122221112211111111111111111111111111", "positions_angstrom": [[6.151, 0.362, 12.278], [8.084, 5.656, 6.822], [2.458, 1.23, 8.018], [0.562, 1.329, 12.1], [4.235, 6.105, 10.153], [4.621, 7.228, 5.727], [2.329, 3.032, 10.094], [8.967, 0.831, 7.407], [3.588, 7.022, 12.668], [5.971, 8.601, 10.988], [2.948, 2.936, 11.564], [7.81, 8.662, 7.024], [7.625, 8.585, 8.657], [8.349, 6.85, 10.874], [4.173, 5.86, 11.764], [6.755, 9.328, 9.769], [8.011, 5.58, 8.451], [2.859, 3.557, 5.989], [8.404, 7.239, 6.495], [8.652, 7.341, 12.429], [5.014, 1.647, 7.465], [10.438, 0.694, 13.387], [9.14, 6.517, 16.851], [6.356, 9.006, 6.392], [0.539, 3.223, 8.187], [4.599, 8.04, 8.191], [5.681, 1.761, 11.621], [9.149, 4.447, 10.284], [6.892, 3.879, 15.218], [5.016, 5.669, 6.141], [3.93, 6.607, 8.617], [7.969, 10.293, 10.474], [1.237, 7.382, 9.456], [3.282, 4.433, 12.111], [9.648, 1.973, 6.458], [4.716, 5.544, 7.719], [1.036, 0.317, 10.928], [10.43, 6.488, 9.175], [6.643, 5.344, 6.057], [5.637, 10.237, 8.98], [2.336, 6.854, 8.375], [2.965, 3.714, 7.601], [6.07, 1.26, 8.612], [6.098, 2.958, 12.6], [5.119, 8.357, 15.158], [10.417, 3.417, 6.668], [4.815, 8.59, 6.661], [9.081, 10.806, 17.273], [9.85, 0.458, 8.701], [9.193, 9.503, 10.687], [7.749, 8.644, 12.851], [1.784, 2.399, 12.61], [1.766, 7.149, 10.928], [3.967, 4.629, 5.394], [7.546, 1.38, 7.965], [0.984, 8.976, 9.266], [6.303, 9.248, 12.468], [3.644, 0.997, 6.876], [3.87, 9.921, 6.446], [9.304, 4.615, 6.437], [4.057, 1.799, 11.612], [1.226, 3.705, 5.686], [8.989, 5.939, 9.693], [9.624, 3.752, 11.612], [8.76, 9.914, 6.619], [3.258, 1.998, 5.63], [10.518, 10.106, 9.858], [-0.012, 4.138, 15.074], [6.091, 2.035, 10.054], [6.306, 8.851, 18.53], [10.042, 2.254, 11.269], [2.073, 2.758, 8.553], [6.588, 3.35, 18.614], [3.28, 9.937, 22.575], [7.464, 7.625, 17.264], [8.515, 7.921, 20.563], [1.527, 8.823, 22.86], [1.528, 8.652, 20.712], [10.125, 11.118, 18.552], [8.042, 6.108, 13.372], [4.794, 9.526, 16.212], [1.226, 3.624, 17.534], [2.081, 1.39, 15.546], [2.111, 9.338, 13.834], [3.252, 1.923, 20.221], [3.311, 7.451, 20.243], [5.111, 0.936, 19.771], [10.278, 0.91, 23.963], [8.526, 5.007, 24.389], [5.025, 5.007, 24.397], [1.46, 0.824, 20.405], [8.529, 2.201, 24.338], [1.53, 10.261, 24.387], [4.95, 8.687, 20.815], [0.358, 4.582, 12.275], [1.746, 6.157, 20.629], [10.277, 9.937, 22.574], [8.526, 10.259, 24.389], [5.027, 7.45, 24.34], [3.279, 6.157, 23.965], [10.274, 2.16, 22.379], [3.28, 0.906, 23.966], [1.524, 7.451, 24.332], [10.294, 5.414, 19.141], [1.523, 2.203, 24.336], [9.954, 1.65, 20.398], [10.398, 7.107, 20.272], [3.431, 3.413, 18.878], [6.778, 0.908, 23.966], [3.28, 4.687, 22.574], [8.526, 3.572, 22.863], [8.608, 3.185, 20.656], [6.774, 4.688, 22.576], [3.279, 2.16, 22.383], [5.028, 10.258, 24.393], [1.688, 4.689, 19.248], [6.772, 7.411, 22.384], [1.472, 6.407, 16.792], [6.775, 9.939, 22.573], [1.54, 3.327, 20.693], [10.277, 7.409, 22.379], [8.526, 8.822, 22.863], [6.776, 6.156, 23.967], [1.464, 9.897, 18.893], [5.12, 3.376, 20.752], [4.746, 10.209, 18.06], [8.282, 11.167, 20.51], [2.931, 2.497, 16.784], [1.53, 5.009, 24.389], [3.279, 7.41, 22.382], [5.031, 2.201, 24.342], [6.73, 6.256, 18.625], [8.529, 7.448, 24.333], [5.125, 4.764, 19.054], [6.53, 7.589, 20.22], [10.278, 4.685, 22.574], [5.027, 8.82, 22.864], [1.529, 3.571, 22.862], [10.278, 6.157, 23.962], [8.795, 9.176, 17.216], [6.824, 2.044, 20.271], [3.299, 5.998, 18.523], [5.026, 3.57, 22.866], [6.776, 2.162, 22.382], [8.492, 3.637, 12.742], [3.994, 7.15, 15.451], [9.77, 0.812, 15.943], [3.319, 8.916, 18.759], [2.847, 4.128, 15.338], [6.481, 7.583, 15.625], [0.131, 7.81, 16.675], [2.89, 0.912, 18.3], [0.238, 8.202, 18.674], [5.644, 5.511, 12.4], [3.232, 5.754, 16.36], [7.647, 1.105, 17.527], [10.343, 8.487, 15.058], [0.831, 10.408, 14.964], [1.695, 7.745, 12.797], [1.301, 4.411, 13.899], [5.272, 8.871, 13.658], [4.707, 4.667, 16.992], [6.97, 4.514, 13.369], [10.203, 7.592, 12.622], [9.7, 4.292, 17.069], [1.242, 9.5, 16.86], [4.979, 6.184, 20.479], [1.619, 6.164, 14.158], [6.611, 2.672, 16.743], [4.892, 1.704, 16.84]]}, "run_times": ["melt and quench of 2 cells with the learned potential PET-MAD, 64 runs (170 atoms): 2,131 to 8,545 s each on 4 vCPUs (AMD EPYC, Intel Xeon).", "r²SCAN relaxation, 128 runs (170 atoms): 104 to 881 s each on 16 vCPUs (AMD EPYC, Intel Xeon).", "HSE06 single point, 3 runs (170 atoms): 659 to 1,040 s each on 16 vCPUs (AMD EPYC, Intel Xeon)."]}